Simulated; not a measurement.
{"formula": "MgSnAsP", "space_group": "I2_12_12_1", "property": "point defect", "of": {"defect": "C on As's site"}, "method": {"name": "r²SCAN+rVV10 supercell at one k-point, searched from several starting structures in PBEsol, corrected for its size, and set against HSE06's band edges", "program": "VASP 6.6.1, with our DFT code for the band edges and the permittivity, and pydefect 0.10.1 for the correction", "known_error": "Twenty-four acceptors' levels were 0.26 eV from measured ones on average, and mostly too deep; formation energies were 0.5 eV off for Schottky and Frenkel pairs, nearly all in halides, and a like calculation of neutral oxygen vacancies was 0.8 eV off."}, "notes": ["Charges from +1 to −1 were calculated, in a supercell of 48 atoms whose images lie 11.1 Å apart. There, at one mean-value k-point, away from Γ, VASP relaxed eight defect structures with PBEsol, and then, with r²SCAN+rVV10, the best at each charge that the defect held. A relaxation stops, often at its first step in the second functional, once it is predicted to gain under 4 meV more in the first or 8 meV in the second, and that gain is counted. One that runs out of steps may have up to 50 meV left. The size correction (after Kumagai and Oba) uses a static permittivity of 10.9 to 11.8 by axis.", "Only the nearest neighbours are listed, so longer bonds may be left out.", "The remaining notes are on the crystal's structure and ground state.", "The gap in r²SCAN+rVV10 is typically 20 to 30% too narrow, by our tests."], "values": {"host_band_gap_eV": 1.71, "stable_charges": [0, -1], "transition_levels": [{"charges": "0/-1", "above_valence_band_eV": 0.04, "below_conduction_band_eV": 1.67, "kind": "shallow acceptor"}], "formation_energy_with_fermi_level_at_valence_band_top_eV": {"+1": 3.59, "0": 3.57, "-1": 3.62}, "formation_energy_with_fermi_level_in_mid_gap_eV": 2.76, "growth_for_these_energies": {"favours_the_defect": "most", "chemical_potentials_from_elements_at_0_K_eV": {"C": 0.0, "As": -0.18}, "in_equilibrium_with": ["elemental C", "solid Sn₄As₃ from the Materials Project", "solid Mg₃P₂ from the Materials Project", "solid MgP₄ from the Materials Project"]}}, "structure": {"cell": {"a": 5.934, "b": 6.011, "c": 11.674}, "sites": [["Mg", "4c", 0, 0.25, 0.1169], ["Sn", "4c", 0, 0.25, 0.6235], ["As", "4a", 0.7562, 0, 0.25], ["P", "4b", 0.25, 0.9916, 0]], "relaxed_in": "r²SCAN+rVV10", "starting_structure": "a calculated one from the Open Quantum Materials Database"}, "ground_state": {"method": "r²SCAN+rVV10", "program": "our DFT code", "energy_above_hull_meV_per_atom": 3, "magnetic_order": "none"}, "notes_on_the_results": {"notes": ["Aligned by the mean electrostatic potential, HSE06's valence-band top lies 0.22 eV below r²SCAN+rVV10's, and its conduction-band bottom 0.11 eV above r²SCAN+rVV10's, whose gap is 1.38 eV with the supercell's settings. These values leave out spin–orbit coupling, which narrows the ground state's gap by 0.04 eV. Unless it is said below, a deep level stays put while those edges move, so its depth changes by that edge's shift.", "The level (0/−1) is shallow: no deeper state of its hole was found by a search that began in PBEsol, and a hydrogen-like model with a calculated band mass of 0.39 free-electron masses binds it by roughly 0.042 eV. No positive state was found to be stable in the gap (though +1 misses by only 0.02 eV).", "At a charge of −1, it has 2 Sn at 2.16 Å and 2 Mg at 2.18 Å, where As had 2 Mg at 2.60 Å and 2 Sn at 2.60 Å.", "At a charge of +1 it or the atoms near it can rearrange, but the best such structure that was found misses being stable by 0.02 eV where it comes nearest: it has 2 Sn at 2.13 Å and 2 Mg at 2.17 Å, where As had 2 Mg at 2.60 Å and 2 Sn at 2.60 Å, and 2 P atoms have moved 1.0 Å towards the defect's site.", "These energies put the crystal 3 meV per atom above its competing phases of other formulas, which is within the functional's error, so it is taken as level with them, which narrows the chemical potentials' range or fixes them."]}, "run_times": {"this_property": ["Our DFT code, r²SCAN single point, 2 runs (8 atoms): 4 s (48 k-points) and 14 s (200 k-points) on 4 vCPUs.", "Our DFT code, r²SCAN single point with band energies, 3 runs (8 atoms): from 5 s (5×5×5 k-mesh, bands at 4 k-points) to 22 s (48 k-points, bands at 76 k-points) on 4 vCPUs, summing to 41 s.", "Our DFT code, HSE06 single point with band energies (8 atoms, 75 k-points, bands at 3 k-points): 69 s on 16 vCPUs (AMD EPYC).", "Our DFT code, r²SCAN DFPT Γ-point phonons, permittivity and Born charges with their ground state (8 atoms, 135 k-points, 540-point k-mesh for the density and further k-points of its own for the field's response): 82 s on 16 vCPUs (AMD EPYC).", "pydefect, finite-size charge corrections, 7 runs: 2 to 3 s each on 4 vCPUs (AMD EPYC), summing to 15 s.", "Its runs, timed or not, include those on the perfect crystal, and any on an element, but not those behind its hull of competing phases."]}}